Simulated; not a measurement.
{"formula": "ZrNiSn", "space_group": "F-43m", "property": "the band gap in LAK, TASK, mTASK or HLE17, semilocal stand-ins for a hybrid", "method": {"name": "a meta-GGA made for gaps, starting from the crystal as relaxed in r²SCAN", "program": "VASP 6.6.1", "settings": {"functional": "TASK"}, "run_in": "TASK", "in_general": "Each meta-GGA is self-consistent on the ground state's structure and magnetic order, without spin–orbit coupling. In our tests against measured gaps, mean errors for s–p semiconductors and wide-gap insulators were: TASK +0.1 and −0.5 eV, mTASK +0.4 and +0.5, LAK −0.2 and −2.4, HLE17 −0.3 and −1.7, and r²SCAN −0.6 and −2.5. All were low for oxides with empty d shells, and TASK averaged −0.7 in oxides and fluorides. VASP gives the levels, and our own scripts find the band edges. Any check in GPAW calls Libxc through a wrapper of our own for LAK and HLE17, and makes some of its PAW files afresh."}, "structure": {"cell": {"a": 6.114}, "sites": [["Zr", "4a", 0, 0, 0], ["Ni", "4c", 0.25, 0.25, 0.25], ["Sn", "4b", 0.5, 0.5, 0.5]], "relaxed_in": "r²SCAN", "starting_structure": "a calculated one from the Materials Project"}, "values": {"band_gap_in_TASK_in_eV": 0.72, "excess_of_the_least_direct_gap_over_the_band_gap_in_TASK_in_eV": 0.7}, "notes_on_the_results": {"notes": ["Band gap in TASK, by VASP, on the structure that r²SCAN gave: 0.72 eV, indirect, from Γ to X. The least direct gap is 1.42 eV, at X.", "Band gap in r²SCAN itself, by our DFT code in the ground state: 0.61 eV, indirect, from Γ to X."]}, "run_times": {"this_calculation": ["VASP, TASK ground state and band-edge search (3 atoms, 7×7×7 k-mesh): 74 s on 16 vCPUs (Intel Xeon)."]}}